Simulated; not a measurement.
{"formula": "Mg3IO6", "space_group": "R-3", "property": "spin–orbit splittings at the band edges", "method": {"name": "r²SCAN with spin–orbit coupling", "program": "dft", "known_error": "In our tests on 11 semiconductors with no atom heavier than tellurium, r²SCAN's split-off energies were typically 5% under the measured ones (in Carrier and Wei, arXiv:cond-mat/0403409), while its gaps are usually too narrow, and its spin splittings have had only one test against measurement (Sakano et al., arXiv:1205.3005)."}, "notes": ["The bands, and so the gap, were made self-consistent with spin–orbit coupling, with no atom moved.", "The crystal has an inversion, which with time reversal keeps every level twofold, so no band's spins are split.", "Coordinates of k are in the reciprocal axes of the conventional cell.", "The remaining notes are on the crystal's structure and ground state.", "The gap in r²SCAN is typically 20 to 30% too narrow, by our tests."], "values": {"r²SCAN_gap_without_the_coupling_eV": 1.59, "r²SCAN_gap_with_the_coupling_eV": 1.59, "valence_top_at": "zone-boundary point k = (0, 0.5, 1)", "conduction_bottom_at": "Γ", "valence_spin_splitting_meV": 0, "valence_spin_splitting_coefficient_α_eV_Å": 0, "conduction_spin_splitting_meV": 0, "conduction_spin_splitting_coefficient_α_eV_Å": 0}, "structure": {"cell": {"a": 8.682, "c": 10.703}, "sites": [["Mg", "18f", 0.0317, 0.251, 0.216], ["I", "3a", 0, 0, 0], ["I", "3b", 0, 0, 0.5], ["O", "18f", 0.0177, 0.1906, 0.8729], ["O", "18f", 0.0475, 0.1975, 0.4013]], "relaxed_in": "r²SCAN", "starting_structure": "a calculated one from the Alexandria database"}, "ground_state": {"method": "r²SCAN", "program": "dft", "energy_above_hull_meV_per_atom": 45, "magnetic_order": "none"}, "notes_on_the_results": {"notes": ["Without the coupling, neither edge is a threefold level that lies clear of the other bands, so no split-off energy is given."]}, "run_times": {"this_property": ["r²SCAN+SOC single point with band energies (20 atoms, 54 k-points, with a search for the band edges over many further k-points): 14 s on 16 vCPUs (Intel Xeon)."]}}